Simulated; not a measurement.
{"formula": "BaY2ZnO5", "space_group": "Pnma", "property": "band gap under pressure", "method": {"name": "r²SCAN, from cells of slightly less and more volume with the shape and atoms relaxed, at 0 K", "program": "dft", "known_error": "In our tests of r²SCAN on nine mostly stiff crystals without moments, the gap's dE/d ln V was on average 1.0 eV from the measured one and its dE/dP 7 meV per GPa, though a soft crystal's error per GPa can be many times that."}, "notes": ["The remaining notes are on the crystal's structure and ground state.", "The gap in r²SCAN is typically 20 to 30% too narrow, by our tests."], "caution": "Some of these results are doubtful; see the notes after them.", "values": {"gap_slope_with_pressure_meV_per_GPa": null, "gap_slope_with_log_volume_eV": null, "least_direct_gap_slope_with_log_volume_eV": null, "hydrostatic_bulk_modulus_GPa": 137}, "structure": {"cell": {"a": 12.328, "b": 5.71, "c": 7.073}, "sites": [["Ba", "4c", 0.1004, 0.25, 0.0769], ["Y", "4c", 0.2079, 0.25, 0.6198], ["Y", "4c", 0.4255, 0.25, 0.8994], ["Zn", "4c", 0.3497, 0.25, 0.3087], ["O", "4c", 0.3993, 0.25, 0.5738], ["O", "8d", 0.0657, 0.5029, 0.6659], ["O", "8d", 0.2249, 0.4984, 0.358]], "relaxed_in": "r²SCAN", "starting_structure": "a measured one from the Crystallography Open Database"}, "ground_state": {"method": "r²SCAN", "program": "dft", "energy_above_hull_meV_per_atom": 1, "band_gap_eV": 3.67, "magnetic_order": "none"}, "notes_on_the_results": {"notes": ["With 2% less and more volume (steps of 0.02 in ln V), and the shape and atoms relaxed, the pressure changes by +2.87 and −2.63 GPa, which is a bulk modulus of 137 GPa. Each 1% of volume changes a by 0.31%, b by 0.29% and c by 0.40%.", "The r²SCAN gap changes by −2 meV when squeezed and by −8 meV when stretched. Those make no single slope. The squeezed side alone gives a dE/d ln V of 0.11 eV and the stretched side −0.40, and neither counts as a result.", "The least direct gap changes by −2 meV when squeezed and by −8 meV when stretched. Those make no single slope. The squeezed side alone gives a dE/d ln V of 0.11 eV and the stretched side −0.40, and neither counts as a result."]}, "run_times": {"this_property": ["r²SCAN relaxation in a fixed cell, 6 runs (36 atoms, 80 k-points): from 25 s (2 steps) to 59 s (5 steps) on 16 vCPUs (AMD EPYC), summing to 3.7 min.", "r²SCAN single point with band energies, 3 runs (36 atoms, bands at 25 k-points): from 15 s (16 k-points) to 20 s (24 k-points) on 16 vCPUs (AMD EPYC), summing to 53 s.", "Together these used 74 vCPU-minutes."]}}